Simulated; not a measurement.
{"formula": "LiBaB9O15", "space_group": "R-3c", "property": "an insulator's gap by GW with its levels iterated, and r²SCAN's screening held", "method": {"name": "evGW₀, starting from the crystal as relaxed in r²SCAN", "program": "VASP 6.6.1; our DFT code", "as_run": ["evGW₀, by VASP on top of our DFT code's G₀W₀, on the structure that r²SCAN relaxed in our DFT code, without spin–orbit coupling or phonons. The levels in G are iterated, while the orbitals and the screening stay r²SCAN's."], "by_quantity": ["band gap, least direct gap: evGW₀"], "in_general": "The quasiparticle levels are put back into the Green's function until they reproduce themselves, while the orbitals and the screening stay r²SCAN's. That suits s and p semiconductors, and fails where r²SCAN's bands are poor. Spin–orbit coupling and phonons are left out. On nine simple solids it missed measured gaps, with phonons' effect removed, by 0.1 eV on average and 0.4 at worst. Our DFT code calculates the first step and VASP the further cycles. Our own scripts extrapolate the first step in plane waves and k-points, add the cycles' change, and interpolate onto denser bands."}, "notes": ["evGW₀, by VASP on top of our DFT code's G₀W₀, on the structure that r²SCAN relaxed in our DFT code, without spin–orbit coupling or phonons. The levels in G are iterated, while the orbitals and the screening stay r²SCAN's."], "values": {"band_gap_by_evGW₀_in_eV": 9.37, "least_direct_gap_by_evGW₀_in_eV": 9.37}, "structure": {"cell": {"a": 11.019, "c": 17.066}, "sites": [["Li", "6a", 0, 0, 0.25], ["Ba", "6b", 0, 0, 0], ["B", "18e", 0.4309, 0, 0.25], ["B", "36f", 0.0652, 0.2688, 0.1888], ["O", "18e", 0.1725, 0, 0.25], ["O", "36f", 0.0158, 0.2686, 0.9723], ["O", "36f", 0.1056, 0.5513, 0.7936]], "relaxed_in": "r²SCAN", "starting_structure": "a measured one from the Crystallography Open Database"}, "notes_on_the_results": {"notes": ["Band gap by evGW₀: 9.37 eV, direct, at Γ. Other k-points, in another valley or along a flat band, lie so near an edge in energy that whether the gap is direct is too close to tell. Taken at face value, the valence band is 0.05 eV lower at the zone-boundary point k = (0, 0.5, 1) than at Γ. Here k is in the reciprocal axes of the conventional cell.", "Between the two edge states r²SCAN gives a gap of 6.23 eV, one step of GW from it gives 9.02 and evGW₀ gives 9.37.", "One step keeps only the share Z of the correction, 0.82 at the top and 0.89 at the bottom, and iterating the levels restores part of the rest.", "Convergence: the first step is our DFT code's, extrapolated in its k-mesh and basis, with a remainder that is fitted to higher cutoffs in small cells. What the cycles add to it is VASP's, on 4 k-points with the screening cut off at 100 eV. The numerical error is about ±0.13 eV, its largest part from the first step's extrapolations."], "on_the_method": {"caveats": ["The numerical error is about ±0.13 eV, its largest part from the first step's extrapolations."], "uncertainty_of_the_calculation": {"band gap": "0.13 eV"}}}, "run_times": {"this_calculation": ["Our DFT code, G₀W₀@r²SCAN quasiparticle energies with their ground state, 3 runs (52 atoms): from 20 s (4 k-points, 1,488 bands, 100 eV screening cutoff) to 34 s (1 k-point, 3,009 bands, 165 eV screening cutoff) on 16 vCPUs (AMD EPYC), summing to 80 s.", "Our DFT code, G₀W₀@r²SCAN quasiparticle energies with their ground state, 2 runs (52 atoms, 1 k-point): 18 s (1,488 bands, 100 eV screening cutoff) and 36 s (1,591 bands, 105 eV screening cutoff) on 4 vCPUs (AMD EPYC).", "Our DFT code, G₀W₀@r²SCAN quasiparticle energies with their ground state (52 atoms, 1 k-point, 5,824 bands, 260 eV screening cutoff): 96 s on 60 vCPUs (AMD EPYC).", "Our DFT code, r²SCAN single point with band energies (52 atoms, 3×3×3 k-mesh, bands at 2 k-points): 12 s on 16 vCPUs (Intel Xeon)."]}}